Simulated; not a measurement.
{"step": "NH3* → NH2* + H*", "face": "θ-CuAl₂(001)", "about": "Part of a network of reactions for the thermal atomic layer deposition of CuAl2 on itself. The slab was cut from the crystal at rev-vdW-DF2's lattice (a = 6.044, c = 4.870 Å), and is 7.1 Å thick, with its lowest 55% of atoms held and Al outermost. In rev-vdW-DF2 it had the lowest surface energy of 29 endings of 9 low-index faces that aren't polar, each in its smallest cell, at chemical potentials midway between those of the film's equilibria with its two neighbouring solids. In rev-vdW-DF2's tests of this slab with Cl, CO and an adatom, a finer k-mesh than the energies' moved an energy of adsorption by up to 0.07 eV (5.8%), a wider cell (where the site was the same) by 0.02 eV (1.8%), and more held layers by 0.10 eV (8.0%), where the percentages are of those energies' mean size. The film is taken to be this form of the crystal, though it may grow in another, or be amorphous.", "method": "Plane-wave PAW DFT in our DFT code. rev-vdW-DF2 made the structures and vibrations, from starts that learned potentials proposed, and r²SCAN+rVV10, optB88-vdW and RPBE are single points on those structures. optB88-vdW is close kin to rev-vdW-DF2, so their agreement shows little, and RPBE has no dispersion, so it binds large fragments too weakly. A star marks what is adsorbed. Each fragment is alone in its cell on a clean face, where a film that grows is crowded and rough. Energies are electronic, with no zero-point energy unless they say so. The slab is Al64Cu24, with its lowest 48 atoms held, in a cell of 1.46 nm² by 22.5 Å, with a dipole correction. Its k-mesh is 3×3 for structures and 3×3 for energies, which are extrapolated from a Gaussian smearing of 0.2 eV. Each energy had a search for lower electronic states. rev-vdW-DF2's also tested for a magnet, and the other methods have spin only where it found one. Wavenumbers are with the slab held still, so by the reduced mass the stretch of a bond to one of its atoms is too low, by up to about half where that atom is much the lighter. Reactants and products are each at their lowest found, and apart, from runs that aren't among those timed here. Free molecules and solids were relaxed in rev-vdW-DF2 too, in cells and meshes of their own, and each method has one cutoff for them and the slab. Atoms count as bonded within 1.22 times the sum of their covalent radii plus 0.1 Å, and hollows of different stacking aren't told apart.", "search": "The learned potential PET-MAD began 18 scans and 40 guesses with the bonds half made, and refined the lowest, which it also tried at 24 other places. Another learned potential climbed from 32 copies of the lowest tops. DFT tried 2 of the lowest paths, and a lower one may exist. Moves between sites and conformers are taken to be faster than the step. One calculator jumped between all these structures, which is the likely cause of any warning on its trajectory's energy.", "known_errors": ["Against 15 barriers of small molecules on Ru, Rh, Ir and NiAl, derived from measurements (three are those of functionals that match molecular beams, one of them RPBE), the mean absolute error was 0.41 eV (46% of the mean size) in rev-vdW-DF2, 0.50 (55%) in r²SCAN+rVV10, 0.35 (39%) in optB88-vdW and 0.16 (18%) in RPBE. On average rev-vdW-DF2 put the 7 from the gas 0.56 eV (77%) too low, the 5 splittings on the surface 0.29 eV (31%) too low and the 3 recombinations 0.28 eV (22%) too high. In rev-vdW-DF2, 29 differences between them of over 0.2 eV (0.87 on average) were 58% off, and 86% had the right sign. So rev-vdW-DF2 missed our pass mark (0.2 eV and 25%, with differences under 50% off and 85% right in sign). RPBE met it. Trends between faces are barely tested. No measured case had a halogen, a precursor or a large ligand, or was on Mo or a silicide.", "A random 162 steps were searched again on PET-MAD alone, about three times as hard and from another seed. In rev-vdW-DF2 its top was over 0.1 eV lower (about 14% of a typical barrier) in 24, and that much higher in 11. Only 10 of the lower ones were converged saddles that lead to the products, and those were at most 0.5 eV lower.", "As a test of the program alone, VASP made r²SCAN+rVV10 single points on the same structures for 1099 steps of smaller fragments without spin. Its barriers differed from our DFT code's by a mean 0.004 eV (0.6% of their mean size), and by at most 0.03."], "outcome": "The top is a saddle that was converged on DFT's forces, with a negative curvature along its mode. DFT relaxations from its two sides gave the structures before and after it. Those could stop at 0.05 eV/Å, so either may be a shelf and no true minimum.", "top_above_the_reactants_eV": {"rev-vdW-DF2": 0.89, "r²SCAN+rVV10": 0.93, "optB88-vdW": 0.86, "RPBE": 0.97, "range": "0.11 eV, 12% of their mean size (0.07 eV without RPBE)"}, "top_above_the_free_molecule_eV": {"rev-vdW-DF2": -0.03, "r²SCAN+rVV10": -0.08, "optB88-vdW": -0.05, "RPBE": 0.38, "range": "0.46 eV, 341% of their mean size (0.05 eV without RPBE)", "signs": "differ, but only by RPBE's"}, "reaction_energy_eV": {"rev-vdW-DF2": -0.43, "r²SCAN+rVV10": -0.56, "optB88-vdW": -0.52, "RPBE": -0.3, "range": "0.26 eV, 57% of their mean size (0.13 eV without RPBE)", "signs": "agree"}, "rates": {"about": "By transition-state theory, at kT/h over the highest in free energy of the top and the two sides, with no tunnelling, diffusion or count of equivalent paths. Where two fragments meet, a constant is per site, and is to be multiplied by both coverages. The adsorbate's atoms vibrate harmonically on a rigid slab, with imaginary modes and those under 50 cm⁻¹ raised to that, which understates the entropy of what is loosely bound.", "°C": [200, 300, 400], "forward": {"rev-vdW-DF2_zero_point_change_to_the_top_eV": -0.23, "rev-vdW-DF2_prefactor_over_the_top_at_300_°C_per_s": "1.9e+12", "log10_rate_constant_per_s": {"rev-vdW-DF2": [5.2, 6.5, 7.4], "r²SCAN+rVV10": [4.7, 6.1, 7.0], "optB88-vdW": [5.4, 6.7, 7.6], "RPBE": [4.3, 5.8, 6.8], "range": [1.1, 0.9, 0.8], "range_without_RPBE": [0.7, 0.6, 0.6]}}, "backward": {"rev-vdW-DF2_zero_point_change_to_the_top_eV": -0.08, "rev-vdW-DF2_prefactor_over_the_top_at_300_°C_per_s": "1.5e+13", "log10_rate_constant_per_s": {"rev-vdW-DF2": [-0.1, 2.3, 4.0], "r²SCAN+rVV10": [-2.0, 0.7, 2.6], "optB88-vdW": [-0.8, 1.7, 3.4], "RPBE": [0.4, 2.7, 4.3], "range": [2.4, 2.0, 1.7], "range_without_RPBE": [1.9, 1.6, 1.4]}}, "from_the_gas": {"about": "Of an ideal gas that is trapped at every collision, and then either leaves or takes this step, on 15 sites a nm².", "collisions_per_site_and_s_at_10_Pa": [20000.0, 18000.0, 16000.0], "log10_chance_per_collision": {"rev-vdW-DF2": [-1.5, -1.7, -1.8], "r²SCAN+rVV10": [-1.0, -1.2, -1.4], "optB88-vdW": [-1.3, -1.5, -1.6], "RPBE": [-5.9, -5.3, -4.9], "range": [4.9, 4.1, 3.5], "range_without_RPBE": [0.5, 0.5, 0.4]}}}, "in_rev-vdW-DF2": {"apart": {"NH3*": "N to 1 Al", "H*": "H to 1 Al", "NH2*": "N to 2 Al"}, "along_the_path": {"before": {"eV_against_the_top_on_the_structures_mesh": -0.9, "parting_N1–H3_Å": 1.03, "bonded": "N to 1 Al"}, "top": {"eV_against_the_top_on_the_structures_mesh": 0.0, "parting_N1–H3_Å": 1.56, "bonded": "N to 1 Al; H to 2 Al"}, "after": {"eV_against_the_top_on_the_structures_mesh": -0.6, "parting_N1–H3_Å": 2.78, "bonded": "N to 1 Al; H to 2 Al"}}, "at_the_top": {"bonds_to_the_slab_Å": {"N1–Al(s)": [1.91], "H3–Al(s)": [2.0, 2.0]}, "own_bonds_Å": {"N1–H2": 1.02, "N1–H4": 1.02}, "bader_charge_e": -1.15, "bader_charges_e": {"N1": -1.33, "H2": 0.35, "H3": -0.52, "H4": 0.35}, "work_function_eV": {"clean": 4.06, "with_it": 3.81}, "largest_move_of_a_slab_atom_Å": 0.3, "wavenumbers_cm-1": "1203i 123 234 398 470 599 638 801 961 1493 3360 3456", "structure_Å": "N1 0.00 0.00 1.98; H2 -0.55 -0.62 2.57; H3 -0.98 0.98 1.27; H4 0.62 0.55 2.57; Al(s) 0.64 -0.64 0.30; Al(s) -2.41 0.52 -0.06; Al(s) -0.52 2.41 -0.06"}}, "notes": ["No barrier was sought between the gas and its adsorbed state."], "run_times": ["a search for a fragment's poses with the learned potential PET-MAD (92 atoms): 205 s on 16 vCPUs (AMD EPYC).", "a search for a step's saddles with the learned potential PET-MAD (92 atoms): 928 s on 16 vCPUs (AMD EPYC).", "rev-vdW-DF2 search for a saddle and its ends in our DFT code, with the learned potential PET-MAD choosing the steps (92 atoms): 1,096 s on 16 vCPUs (AMD EPYC).", "rev-vdW-DF2 relaxation of a slab in our DFT code (88 atoms): 45 s on 16 vCPUs (AMD EPYC).", "rev-vdW-DF2 single point on a slab in our DFT code, with a search for lower electronic states, 3 runs (88 to 92 atoms): 23 to 305 s each on 16 vCPUs (AMD EPYC).", "r²SCAN+rVV10 single point on a slab in our DFT code, with a search for lower electronic states, 2 runs (88 to 92 atoms): 96 to 168 s each on 16 vCPUs (AMD EPYC).", "optB88-vdW single point on a slab in our DFT code, with a search for lower electronic states, 2 runs (88 to 92 atoms): 29 to 54 s each on 16 vCPUs (AMD EPYC).", "RPBE single point on a slab in our DFT code, with a search for lower electronic states, 2 runs (88 to 92 atoms): 28 to 49 s each on 16 vCPUs (AMD EPYC).", "searches for saddles and their ends with a learned potential, and not DFT (92 atoms): 17 s on one shared H100.", "rev-vdW-DF2 force constants of an adsorbate by finite differences in our DFT code (92 atoms): 715 s on 16 vCPUs (AMD EPYC)."]}